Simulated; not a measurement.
{"formula": "SrCeCuSeS2", "space_group": "Cmcm", "property": "effective masses", "method": {"name": "r²SCAN without spin–orbit coupling or phonons, as the bare bands' conductivity masses, averaged over each edge's carriers at 300 K", "program": "The DFT code and BoltzTraP2 26.3.1", "known_error": "We have no test on magnets or on bands as narrow as its holes', whose masses depend strongly on the functional, and whose real carriers often hop as small polarons."}, "notes": ["A carrier's mass is the harmonic mean over directions.", "The distance to the next band is the least at one k-point, among the states within 0.1 eV of the edge.", "The masses are averaged over magnetic domains.", "The moments are held in their order, which a real crystal may have lost at 300 K. Another order, even of nearly the same energy, can halve or double a heavy mass.", "Values are capped at 50 mₑ. A heavier mass is only rough, and the interpolation's noise can make it far too light.", "The remaining notes are on the crystal's structure and ground state.", "r²SCAN leaves the 4f electron of trivalent Ce at the Fermi level, which can make an insulator a metal. A partly filled 4f shell has several states in r²SCAN, and a calculation can end in one that is up to 0.1 eV per atom above the lowest.", "Beside the open 4f shell of trivalent Ce, Eu or Yb, the gap in r²SCAN usually opens at the 4f levels, and was 4 to 8 times too narrow in our tests on five oxides.", "r²SCAN can choose the wrong magnetic order, or give one to a crystal that really has none."], "caution": "Some of these results are doubtful; see the notes after them.", "structure": {"cell": {"a": 4.073, "b": 13.252, "c": 11.028}, "sites": [["Sr", "4c", 0, 0.2379, 0.25], ["Ce", "4a", 0, 0, 0], ["Cu", "4c", 0, 0.527, 0.25], ["Se", "4c", 0, 0.9157, 0.25], ["S", "8f", 0, 0.3664, 0.5836]], "relaxed_in": "r²SCAN", "starting_structure": "a calculated one from the Open Quantum Materials Database"}, "values": {"electron_mass_mₑ": 1.0, "electron_masses_by_direction_mₑ": {"along a": 0.62, "along b": 1.4, "along c": 1.4}, "electron_density_of_states_mass_mₑ": 1.1, "effective_density_of_conduction_states_at_300_K_per_cm3": 2.9e+19, "distance_to_the_next_conduction_band_of_its_spin_eV": 0.18, "hole_mass_mₑ": "over 50", "hole_masses_by_direction_mₑ": {"along a": "over 50", "along c": "over 50", "along b": "over 50"}, "hole_density_of_states_mass_mₑ": 34, "effective_density_of_valence_states_at_300_K_per_cm3": 4.9e+21, "distance_to_the_next_valence_band_of_its_spin_eV": 0.0}, "ground_state": {"method": "r²SCAN", "program": "dft", "energy_above_hull_meV_per_atom": 14, "magnetic_order": "antiferromagnetic", "kind_of_order_is_decided_in_this_method": false}, "notes_on_the_results": {"notes": ["Holes: 360 mₑ along a, 760 along c and 810 along b, with a harmonic mean of 570. Their density-of-states mass, with all bands and valleys, is 33.8 mₑ. At the edge's own wavevector, the next band of its spin lies 0.02 eV lower. Among the states within 0.1 eV of the edge, that vertical distance falls to zero.", "The gap of these bands, 0.66 eV, is well under HSE06's, 2.28, so their edges may be other states than the real ones, or have other shapes.", "The conduction band may be cerium's 4f, which r²SCAN misplaces.", "The magnetic cell is twice as large as the crystal's primitive cell. That folds the bands, so the next band can be the same one, brought from another wavevector.", "A check of the slopes at some points suggests that the interpolation makes the holes about 9% too heavy.", "The remaining notes are on the crystal's structure and ground state.", "The magnetic order is undecided, since the states that were compared may fill their orbitals differently."]}, "run_times": {"this_property": ["r²SCAN single point with band energies, 6 runs (24 atoms, 72 k-points, spin-polarised): from 3.6 min (bands at 1 k-point) to 16 min (bands at 320 k-points) on 16 vCPUs, summing to 54 min.", "BoltzTraP2, band interpolation and Boltzmann transport (24 atoms, 16 bands, 258 irreducible k-points): 6 s on 4 vCPUs (AMD EPYC).", "Together these used 14 vCPU-hours."]}}